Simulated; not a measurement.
{"formula": "BaCoAgP", "space_group": "P4/nmm", "property": "magnetic ground state among collinear orders", "method": {"name": "r²SCAN", "program": "dft", "known_error": "On metals of V to Ni other than oxides and halides in our tests, it told rightly whether a magnet has a net moment or is an antiferromagnet in 82 of 96, made strong magnets' net moments 14% too large on average, and gave moments to 13 of 22 that have no magnetic order. Its competing phases and elements may have used any of our builds. Put on one zero, their energies agreed within 0.13 meV per atom in nine of ten, but about one magnetic run in fifty ended in another state."}, "notes": ["The moments are spins alone, and a site's is that within a sphere whose radius is about 0.4 of its atom's shortest bond.", "r²SCAN puts the magnetic metals Cr, Fe and Co too low in energy beside many of their compounds, so one that has been made can seem unstable, most of all where that element is among its competing phases.", "Plain r²SCAN's moments in the antiferromagnetic metals that we tested were about right where the measured ones are large, but 1 to 2 μB too high where those are about 2 μB or less. Plain r²SCAN also gives moments, small or large, to many metals that have no magnetic order."], "caution": "Some of these results are doubtful; see the notes after them.", "values": {"magnetic_order": "antiferromagnetic", "kind_of_order_is_decided_in_this_method": false, "net_moment_μB_per_formula_unit": 0.0, "site_moments_μB": {"Co": [0.65, -0.65]}, "list_of_orders": [{"order": "spins opposed in none of the Co–Co pairs at 2.73 Å and half at 11.72 Å", "energy_meV_per_magnetic_atom": -1.2}, {"order": "the ground state's order (spins opposed in none of the Co–Co pairs at 2.73 Å and all at 11.72 Å)", "energy_meV_per_magnetic_atom": -1.0}, {"order": "parallel spins", "energy_meV_per_magnetic_atom": 0}, {"order": "spins opposed in 1/4 of the Co–Co pairs at 2.73 Å and none at 11.72 Å", "energy_meV_per_magnetic_atom": 35}, {"order": "spins opposed in all of the Co–Co pairs at 2.73 Å and none at 11.72 Å (0.3 μB on Co)", "energy_meV_per_magnetic_atom": 95}]}, "structure": {"origin_choice": 2, "cell": {"a": 3.86, "c": 11.717}, "sites": [["Ba", "2c", 0.25, 0.25, 0.2447], ["Co", "2a", 0.75, 0.25, 0], ["Ag", "2b", 0.75, 0.25, 0.5], ["P", "2c", 0.25, 0.25, 0.9068]], "relaxed_in": "r²SCAN", "starting_structure": "a calculated one from the Alexandria database"}, "ground_state": {"method": "r²SCAN", "program": "dft", "energy_above_hull_meV_per_atom": 67}, "notes_on_the_results": {"notes": ["By their coarse meshes of k-points, the list's energies can be several meV off.", "The magnetic order is undecided, since the lowest states are too close to rank with confidence. One of them has a net moment of 0.6 μB per formula unit, and the values are for another. Spins are parallel out to 11.58 Å, and opposed in all of the Co–Co pairs at 11.72 Å and in all at 12.03 Å. The spins form alternating (001) layers, 11.7 Å apart.", "This is the lowest state found from 13 collinear starts. The list's distances and energies, per Co, are from rougher runs with fewer k-points, on the structure relaxed from parallel spins. With the full k-points, and relaxed only where that promised a gain, this state lies 1.3 meV per Co below parallel spins. Relaxing this order promised next to no gain, so its structure is the one to which the parallel start relaxed. The order that is lowest in the list ends 0.6 meV per Co above this one. The list leaves out further states, from +39 up."]}}